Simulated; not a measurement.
{"reaction": "Zr(NMe2)4 + H2S → Zr(NMe2)3(SH) + HNMe2", "what": "Exchange of NMe2 in tetrakis(dimethylamido)zirconium (TDMAZ) with H2S, in the gas", "ligands": {"NMe2": "dimethylamido", "SH": "sulfanyl"}, "about": "Each species is calculated as one uncharged molecule in vacuum, in its lowest form found, whatever its form in a real solid, liquid or vapour. Molecules are chosen to fill series, and some have never been made.", "series": ["Exchange of NMe2 in M(NMe2)4 with H2S, in the gas", "Exchange of X in ZrX4 with H2S, in the gas", "Exchange of NMe2 in Zr(NMe2)4 with a co-reactant, in the gas"], "method": {"program": "The DFT code, in Gaussian basis sets, with all electrons and scalar relativity (X2C).", "structures": "Shapes, conformers and spins were searched with the learned potential OrbMol-v2. The lowest few of each spin were then relaxed in PBE0-D3(BJ), which also gave the harmonic vibrations. That used x2c-TZVPPall on C and H, and the energies' basis on other atoms.", "energies": "Single points on those structures, each with a search for lower electronic states, in x2c-TZVPPall (quadruple zeta from K on) with added diffuse functions, and with no counterpoise correction. Open shells are unrestricted, and so is a singlet where that lowers it. Each species has the spin that is lowest in ωB97M-V, which is the main method. ωB97M(2) is a double hybrid.", "CCSD(T)": "On restricted Hartree–Fock orbitals, in x2c-TZVPPall, plus MP2's change on going to x2c-QZVPPall with added diffuse functions. Hf to Hg instead have cc-pwCVTZ-PP and cc-pwCVQZ-PP, with core potentials. The valence is correlated, with any shells just under it, and the rest is frozen. It isn't extrapolated to a complete basis.", "thermal_terms": "An ideal gas at 1 bar, of rigid rotors with PBE0-D3(BJ)'s unscaled harmonic vibrations. The entropy of modes under about 100 cm⁻¹ is damped by Grimme's formula. Only one conformer counts, so entropies and free energies of floppy molecules are rough. All the methods share these terms, and the spin–orbit shift.", "charges_and_bond_orders": "Intrinsic charges and spin populations come from the DFT code's own form of intrinsic atomic orbitals, and bond orders are Wiberg–Mayer indices in similar orbitals.", "spin_orbit_coupling": "Its shift is that of self-consistent two-component PBE0, in a triple-zeta basis with spin–orbit core potentials on heavy atoms. A light degenerate radical has its first-order lowering instead, and a free F, Cl or Br atom has its hydride's shift plus that lowering (an atom's from the DFT code's built-in PBE atom)."}, "check_against_measurements": "This reaction counts as unchecked, as the check had too few cases like it. On 30 measured exchange enthalpies (nearly all the mean, per ligand, of replacing all of a centre's halides, methyls or hydrides with HF or water), ωB97M-V is off by a mean of 5 kJ/mol (11%), and passes the marks that were set beforehand.", "check_of_the_search": "Of 139 random reactions that were searched again, with 2.5 times the effort and other random starts, 0 of 263 species and 2 of 32 saddles came out over 4 kJ/mol lower. The largest fall in a barrier was 41 kJ/mol (13%). The reaction enthalpies moved by a mean of 0.1 kJ/mol (0.04%). That leaves out 1 whose repeat hadn't ended.", "products_less_reactants": {"enthalpy_at_298_K_kJ_per_mol": {"ωB97M-V": -45.3, "PBE0-D3(BJ)": -49.5, "r²SCAN-D4": -48.8, "ωB97M(2)": -47.5, "CCSD(T)": -44.7}, "agreement": "The 5 values agree on its sign. They span 5 kJ/mol, or 11% of ωB97M-V's.", "its_parts_kJ_per_mol": {"ωB97M-V electronic energy": -57.3, "spin–orbit shift": 0.0, "PBE0-D3(BJ) zero-point energy": 15.4, "heating to 298 K": -3.5}, "PBE0-D3(BJ)_entropy_at_298_K_J_per_mol_K": 23, "ωB97M-V_Gibbs_energy_at_1_bar_kJ_per_mol": {"298 K": -52, "500 K": -58, "700 K": -64}, "D3(BJ)_dispersion's_part_of_PBE0's_value_kJ_per_mol": 6.1}, "barrier": {"path": "One step, in the reactant's spin, in which one molecule of the co-reactant binds to the centre, and passes a hydrogen to the leaving ligand's donor atom. No other mechanism was searched, and one may be faster. Any complex of the two reactants isn't calculated here. Where a Lewis acid meets a base such as NH3 or H2O, the barrier from their complex can be higher by 100 kJ/mol or more.", "search": "It's the lowest found in 40 tries with the learned potential OrbMol-v2, refined in PBE0-D3(BJ). Only the potential's own saddle, which lies close by, was followed downhill to both sides.", "check_against_measurements": "This kind of step is unchecked, as the check had no such case. A check on 9 measured activation energies (of β-hydride elimination from alkyls of B, Al and Ga, and of the decay of SiH4, Si2H6 and GeH4) missed its marks, as only 5 gave a saddle in PBE0. With ωB97M-V added for such saddles, 9 of the same cases give one, and ωB97M-V is off by a mean of 10 kJ/mol (6.3%), and most on Si2H6, whose saddle lies under its products. Its changes between like molecules are 83% off, and too few are clear for a verdict.", "notes": ["The saddle lies below the separate reactants, which first bind to each other."], "from_the_separate_reactants_to_the_saddle_without_tunnelling": {"enthalpy_at_298_K_kJ_per_mol": {"ωB97M-V": -2.0, "PBE0-D3(BJ)": -14.8, "r²SCAN-D4": -14.7, "ωB97M(2)": -3.0, "CCSD(T)": -4.6}, "agreement": "The 5 values leave its sign open, as at least one is within 4 kJ/mol of zero. They span 13 kJ/mol.", "its_parts_kJ_per_mol": {"ωB97M-V electronic energy": -1.1, "spin–orbit shift": 0.0, "PBE0-D3(BJ) zero-point energy": 3.1, "heating to 298 K": -4.1}, "PBE0-D3(BJ)_entropy_at_298_K_J_per_mol_K": -157, "ωB97M-V_Gibbs_energy_at_1_bar_kJ_per_mol": {"298 K": 45, "500 K": 77, "700 K": 108}, "D3(BJ)_dispersion's_part_of_PBE0's_value_kJ_per_mol": -22.2}, "saddle_in_PBE0-D3(BJ)": {"imaginary_wavenumber_cm⁻¹": 397, "breaking": [{"bond": "S–H", "length_Å": 1.491, "order": 0.66}, {"bond": "Zr–N", "length_Å": 2.14, "order": 0.67}], "forming": [{"bond": "N–H", "length_Å": 1.551, "order": 0.23}, {"bond": "Zr–S", "length_Å": 3.102, "order": 0.18}], "moving_hydrogen's_intrinsic_charge_e": 0.16, "centre's_intrinsic_charge_e": 1.41, "atoms_Å": "Zr 0.000 0.000 0.000; C -2.703 1.397 -0.392; N -1.711 0.539 -0.994; C -2.110 0.106 -2.309; H -2.856 2.314 -0.980; H -3.680 0.897 -0.314; H -2.403 1.692 0.616; H -3.054 -0.458 -2.281; H -1.349 -0.533 -2.761; H -2.258 0.958 -2.988; C 1.425 -2.604 0.810; N 0.796 -1.875 -0.265; C 0.768 -2.645 -1.482; H 2.474 -2.842 0.578; H 1.410 -2.023 1.734; H 0.916 -3.558 1.009; H 0.291 -2.087 -2.290; H 0.219 -3.589 -1.354; H 1.782 -2.904 -1.823; C 2.749 1.360 0.765; N 1.419 1.583 0.247; C 1.029 2.974 0.302; H 3.014 0.301 0.700; H 2.831 1.660 1.817; H 3.505 1.926 0.201; H 0.026 3.108 -0.111; H 1.020 3.352 1.332; H 1.713 3.610 -0.278; C -1.627 -1.001 2.242; N -0.594 -0.035 1.957; C -0.196 0.703 3.121; H -1.913 -1.549 1.336; H -1.301 -1.748 2.980; H -2.539 -0.526 2.632; H 0.584 1.423 2.869; H -1.038 1.260 3.562; H 0.196 0.044 3.911; S 1.428 0.745 -2.652; H 1.553 1.293 -1.271; H 2.439 -0.114 -2.452"}}, "rates": {"method": "Transition-state theory for this one path, with no tunnelling or recrossing, for a free precursor molecule in 100 Pa of the co-reactant. It's capped where the step or its reverse would outrun the collisions of hard spheres 5 Å across. Where the two bind by over about 90 kJ/mol, most of the precursor can be held as their complex, and reacts more slowly than this. It's the forward rate alone, in the high-pressure limit, so a small molecule at a reactor's pressure can be far slower, and a surface far faster. The rates aren't checked against measurements, and an error of 10 kJ/mol changes one 8-fold at 300 °C. The methods share their entropies, whose error can be tenfold too, and isn't in the spread.", "200 °C": {"log10_of_the_rate_per_s": {"ωB97M-V": 2.0, "PBE0-D3(BJ)": 3.4, "r²SCAN-D4": 3.4, "ωB97M(2)": 2.1, "CCSD(T)": 2.3}, "spread_across_methods_in_powers_of_ten": 1.4, "in_ωB97M-V": {"set_by": "the saddle", "ΔH_kJ_per_mol": -1, "log10_of_the_prefactor_of_exp(−ΔH/RT)_per_s": 1.9}}, "300 °C": {"log10_of_the_rate_per_s": {"ωB97M-V": 2.1, "PBE0-D3(BJ)": 3.2, "r²SCAN-D4": 3.2, "ωB97M(2)": 2.1, "CCSD(T)": 2.3}, "spread_across_methods_in_powers_of_ten": 1.2, "in_ωB97M-V": {"set_by": "the saddle", "ΔH_kJ_per_mol": -1, "log10_of_the_prefactor_of_exp(−ΔH/RT)_per_s": 2.0}}, "400 °C": {"log10_of_the_rate_per_s": {"ωB97M-V": 2.1, "PBE0-D3(BJ)": 3.1, "r²SCAN-D4": 3.1, "ωB97M(2)": 2.2, "CCSD(T)": 2.3}, "spread_across_methods_in_powers_of_ten": 1.0, "in_ωB97M-V": {"set_by": "the saddle", "ΔH_kJ_per_mol": 0, "log10_of_the_prefactor_of_exp(−ΔH/RT)_per_s": 2.1}}}, "species": [{"species": "Zr(NMe2)4", "name": "tetrakis(dimethylamido)zirconium (TDMAZ)", "formula": "C8H24N4Zr", "spin": "singlet", "starts_relaxed": {"by the learned potential": 32, "by DFT, until clearly higher": 2}, "in_PBE0-D3(BJ)": {"bonds_to_the_centre": [{"ligand": "NMe2", "count": 4, "distances_Å": {"Zr–N": 2.047}, "bond_order": 0.94, "relaxed_force_constant_N_per_m": 269, "ligand's_intrinsic_charge_e": -0.34}], "angles_degrees": {"N–Zr–N": [108, 109, 110, 111]}, "centre's_charge_e": {"intrinsic": 1.39, "Bader": 2.39}, "dipole_moment_D": 0.2, "highest_filled_level_eV": -5.68, "orbital_gap_eV": 5.37, "zero_point_energy_kJ_per_mol": 851.0, "entropy_at_298_K_J_per_mol_K": 625, "strongest_harmonic_infrared_bands_[cm⁻¹,km/mol]": [[541, 218], [984, 569], [1287, 212], [2960, 1021], [2992, 412]], "atoms_Å": "Zr 0.000 0.000 0.000; C -2.975 0.766 -0.880; N -1.595 0.504 -1.180; C -1.305 0.581 -2.590; H -3.282 1.771 -1.206; H -3.647 0.049 -1.376; H -3.153 0.695 0.195; H -1.902 -0.133 -3.176; H -0.250 0.349 -2.787; H -1.496 1.584 -3.000; C 2.268 -2.052 -0.642; N 0.865 -1.734 -0.676; C 0.091 -2.760 -1.329; H 2.686 -2.181 -1.652; H 2.837 -1.256 -0.154; H 2.462 -2.985 -0.092; H -0.968 -2.485 -1.364; H 0.164 -3.724 -0.803; H 0.422 -2.931 -2.364; C 2.409 1.508 1.038; N 1.392 1.513 0.017; C 1.496 2.656 -0.850; H 2.286 0.649 1.708; H 2.371 2.412 1.664; H 3.422 1.449 0.613; H 0.708 2.642 -1.607; H 1.401 3.602 -0.295; H 2.463 2.687 -1.374; C -1.067 0.834 2.648; N -0.641 -0.333 1.916; C -0.687 -1.531 2.709; H -0.995 1.735 2.028; H -2.113 0.753 2.982; H -0.451 1.009 3.543; H -0.350 -2.388 2.124; H -0.043 -1.458 3.599; H -1.704 -1.745 3.067"}}, {"species": "H2S", "name": "hydrogen sulfide", "formula": "H2S", "smiles": "S", "spin": "singlet"}, {"species": "Zr(NMe2)3(SH)", "name": "tris(dimethylamido)(sulfanyl)zirconium", "formula": "C6H19N3SZr", "spin": "singlet", "starts_relaxed": {"by the learned potential": 36, "by DFT, until clearly higher": 2}, "in_PBE0-D3(BJ)": {"bonds_to_the_centre": [{"ligand": "NMe2", "count": 3, "distances_Å": {"Zr–N": 2.028}, "bond_order": 1.01, "relaxed_force_constant_N_per_m": 297, "ligand's_intrinsic_charge_e": -0.29}, {"ligand": "SH", "count": 1, "distances_Å": {"Zr–S": 2.513}, "bond_order": 0.84, "relaxed_force_constant_N_per_m": 151, "ligand's_intrinsic_charge_e": -0.46}], "angles_degrees": {"N–Zr–N": [109, 110, 112], "N–Zr–S": [105, 110, 111]}, "centre's_charge_e": {"intrinsic": 1.29, "Bader": 2.32}, "dipole_moment_D": 3.22, "highest_filled_level_eV": -6.22, "orbital_gap_eV": 5.81, "zero_point_energy_kJ_per_mol": 663.2, "entropy_at_298_K_J_per_mol_K": 581, "strongest_harmonic_infrared_bands_[cm⁻¹,km/mol]": [[978, 352], [1293, 153], [2970, 174], [2977, 411], [3016, 210]], "atoms_Å": "Zr 0.000 0.000 0.000; C -2.471 -1.085 -1.165; N -1.038 -1.268 -1.194; C -0.621 -2.267 -2.139; H -2.865 -0.789 -2.147; H -2.993 -2.001 -0.854; H -2.751 -0.292 -0.461; H -1.049 -3.251 -1.902; H 0.466 -2.370 -2.135; H -0.935 -2.017 -3.163; C 0.218 0.550 2.844; N -0.540 -0.270 1.927; C -1.545 -1.067 2.577; H 0.774 -0.055 3.573; H 0.949 1.167 2.305; H -0.427 1.242 3.401; H -2.093 -1.662 1.844; H -2.269 -0.443 3.119; H -1.102 -1.760 3.305; C 2.398 -0.071 -1.643; N 1.984 -0.306 -0.281; C 3.082 -0.598 0.599; H 1.534 0.154 -2.284; H 2.894 -0.949 -2.080; H 3.086 0.782 -1.726; H 2.723 -0.763 1.617; H 3.621 -1.503 0.286; H 3.812 0.223 0.627; S -0.627 2.379 -0.512; H -0.014 2.386 -1.709"}}, {"species": "HNMe2", "name": "dimethylamine", "formula": "C2H7N", "smiles": "CNC", "spin": "singlet"}], "run_times": ["search over shapes, conformers and spins, with the learned potential OrbMol-v2, 4 runs (3 to 37 atoms): 16 to 437 s each on 4 vCPUs (AMD EPYC).", "PBE0-D3(BJ) relaxations and vibrations, in the DFT code, 2 runs (30 to 37 atoms): 526 to 620 s each on 16 vCPUs (AMD EPYC).", "single points in four functionals, with PBE0's charges and bond orders, in the DFT code, 3 runs (30 to 40 atoms): 180 to 511 s each on 16 vCPUs (AMD EPYC).", "PBE0-D3(BJ) relaxations and vibrations, in the DFT code, 2 runs (3 to 10 atoms): 8 to 17 s each on 4 vCPUs (AMD EPYC).", "single points in four functionals, with PBE0's charges and bond orders, in the DFT code, 2 runs (3 to 10 atoms): 10 to 28 s each on 4 vCPUs (AMD EPYC).", "PBE0 single points without and with spin–orbit coupling, in the DFT code, 2 runs (37 to 40 atoms): 14 to 65 s each on 16 vCPUs (AMD EPYC).", "CCSD(T) in a triple-zeta basis, and MP2 in a quadruple-zeta one, in the DFT code, 3 runs (30 to 40 atoms): 55 to 112 s each on one H200.", "PBE0 single points without and with spin–orbit coupling, in the DFT code, 2 runs (3 to 10 atoms): 3 to 4 s each on 4 vCPUs (AMD EPYC).", "CCSD(T) in a triple-zeta basis, and MP2 in a quadruple-zeta one, in the DFT code (3 atoms): 7 s on 4 vCPUs (AMD EPYC).", "PBE0 single points without and with spin–orbit coupling, in the DFT code (30 atoms): 72 s on 8 vCPUs (AMD EPYC).", "CCSD(T) in a triple-zeta basis, and MP2 in a quadruple-zeta one, in the DFT code (10 atoms): 11 s on 8 vCPUs (AMD EPYC).", "search for the saddle point, with the learned potential OrbMol-v2 (40 atoms): 2,026 s on 4 vCPUs (AMD EPYC).", "PBE0-D3(BJ) saddle search and vibrations, in the DFT code (40 atoms): 523 s on 16 vCPUs (AMD EPYC)."]}